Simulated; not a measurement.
{"formula": "KCaGeBr5", "space_group": "C2/c", "property": "band gap", "method": {"name": "HSE06, without phonons or spin–orbit coupling, but for the values that name the coupling", "program": "dft"}, "notes": ["HSE06's band edges were sought on its k-mesh, at points where the ground state's bands lie at or near their edges, and where its own levels pointed to a narrower gap. So a place that symmetry doesn't fix is usually taken from those bands, and is only rough.", "Coordinates of k are in the reciprocal axes of the conventional cell."], "values": {"band_gap_eV": 4.05, "gap_type": "indirect", "valence_top_at": "near k = (0.33, 0.06, −0.58)", "conduction_bottom_at": "zone-boundary point k = (0.5, 0.5, −0.5)", "least_direct_gap_eV": 4.12, "least_direct_gap_at": "near k = (0.31, 0.31, −0.51)", "band_gap_with_spin_orbit_eV": 4.03}, "structure": {"cell": {"a": 10.219, "b": 11.268, "c": 10.352, "beta": 114.05}, "sites": [["K", "4e", 0, 0.0852, 0.25], ["Ca", "4c", 0.25, 0.25, 0], ["Ge", "4e", 0, 0.4915, 0.25], ["Br", "4e", 0, 0.7956, 0.25], ["Br", "8f", 0.0201, 0.3352, 0.0806], ["Br", "8f", 0.2072, 0.0148, 0.0846]], "relaxed_in": "r²SCAN+rVV10", "starting_structure": "a calculated one from the Alexandria database"}, "ground_state": {"method": "r²SCAN+rVV10", "program": "dft", "energy_above_hull_meV_per_atom": 57, "band_gap_eV": 3.45, "magnetic_order": "none"}, "notes_on_the_results": {"notes": ["At their nearest, the two edges' k-points lie 0.29 Å⁻¹ apart.", "The gap with spin–orbit coupling is HSE06's, less the 0.02 eV that the coupling takes from the gap in r²SCAN on this structure."], "on_the_method": {"known_error": "In our tests on ten ionic halides to which it gave 4 to 6 eV, HSE06 was 1.1 to 2.6 eV narrower than the measured band gap."}}, "run_times": {"this_property": ["HSE06 single point with band energies (16 atoms, 12 k-points, bands at 5 k-points): 45 s on 16 vCPUs (Intel Xeon).", "r²SCAN single point (16 atoms, 18 k-points): 16 s on 4 vCPUs (Intel Xeon).", "r²SCAN single point (16 atoms, 96 k-points): 13 s on 16 vCPUs (Intel Xeon).", "r²SCAN single point with band energies, 3 runs (16 atoms, 18 k-points): from 8 s (bands at 34 k-points) to 14 s (bands at 74 k-points) on 16 vCPUs, summing to 32 s.", "r²SCAN+SOC single point with band energies (16 atoms, 18 k-points, with a search for the band edges over many further k-points): 37 s on 16 vCPUs (Intel Xeon).", "Together these used 35 vCPU-minutes.", "Of these, the runs added for a study of the band edges with spin–orbit coupling (methods run: r²SCAN, r²SCAN+SOC) used 23 vCPU-minutes.", "A calculation may also rest on runs that weren't added for it."]}}